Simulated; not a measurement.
{"formula": "Cu2CoF8", "space_group": "P-1", "property": "magnetic ground state among collinear orders", "method": {"name": "r²SCAN+U+rVV10 (U = 2.3 eV on Co)", "program": "dft", "known_error": "On oxides and halides with a U in our tests, it told rightly whether a magnet has a net moment or is an antiferromagnet in 158 of 184, missed measured ordered moments by 0.3 μB on average, and gave an order to 10 of 11 that really have none. Its competing phases and elements may have used any of our builds. Put on one zero, their energies agreed within 0.13 meV per atom in nine of ten, but about one magnetic run in fifty ended in another state."}, "notes": ["The moments are spins alone, and a site's is that within a sphere whose radius is about 0.4 of its atom's shortest bond.", "A label such as F1 counts that element's sites, in the structure's order.", "With a U, an order of the d orbitals can distort a crystal far more than it really does."], "caution": "Some of these results are doubtful; see the notes after them.", "values": {"magnetic_order": "antiferromagnetic", "kind_of_order_is_decided_in_this_method": true, "net_moment_μB_per_formula_unit": 0.0, "site_moments_μB": {"Cu": [1.0, -1.0], "Co": [3.08, -3.08], "F1": [0.07, -0.07], "F3": [0.2, -0.2], "F2": [0.19, -0.19], "F4": [0.17, -0.17]}}, "structure": {"cell": {"a": 4.78, "b": 5.124, "c": 5.426, "alpha": 88.77, "beta": 76.38, "gamma": 84.8}, "sites": [["Cu", "2i", 0.4795, 0.2718, 0.3601], ["Co", "1a", 0, 0, 0], ["F", "2i", 0.2223, 0.1422, 0.1892], ["F", "2i", 0.2455, 0.6786, 0.9607], ["F", "2i", 0.271, 0.6042, 0.4588], ["F", "2i", 0.2868, 0.0791, 0.6803]], "relaxed_in": "r²SCAN+U+rVV10 (U = 2.3 eV on Co)", "starting_structure": "a calculated one from the Alexandria database"}, "ground_state": {"method": "r²SCAN+U+rVV10", "program": "dft", "energy_above_hull_meV_per_atom": 62}, "notes_on_the_results": {"notes": ["By their coarse meshes of k-points, the list's energies can be several meV off.", "The runs in the list of orders had another structure, spin state or filling of the orbitals than the ground state, so their energies don't measure the coupling of its spins.", "The crystal's relaxation began in space group C2/m with 11 atoms in the primitive cell, and didn't keep that symmetry.", "Spins are parallel out to 3.16 Å, and opposed in all of the Co–Cu pairs at 3.72 Å and in none at 3.98 Å. The pairs that F bridges at over 140° are Co–F–Cu at 3.72 Å (175°), all opposed; and Co–F–Cu at 3.98 Å (160°), all parallel.", "This is the lowest state found from 21 collinear starts. The list's distances and energies, per Cu or Co atom, are from rougher runs with fewer k-points, on one structure from earlier in the search, far from the final one. With the two compared states relaxed and with the full k-points, this state lies 62 meV per Cu or Co atom below parallel spins. The order that is lowest in the list has no final run to set against this one, so the pattern of the opposed spins is in doubt. The list leaves out further states, from +2.9 up.", "Parallel spins gain 148 meV per Cu or Co atom by a distortion that changes the crystal's symmetry, to which an opposed order led, and the comparison allows for that.", "The electrons with a U may settle in several states, and this is the lowest that a search found in this cell. The orbitals with a U have less symmetry than the starting structure, and the atoms were free to follow.", "The crystal has moments on Cu, which has no U, and in our tests on such compounds the gap in r²SCAN+U+rVV10 was typically a third of HSE06's."]}}